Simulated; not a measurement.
{"formula": "Ba2EuIrO6", "space_group": "C2/m", "property": "relaxed structure and formation energy", "method": {"name": "r²SCAN", "program": "our DFT code", "known_error": "On oxides and halides in our tests, it missed measured formation enthalpies by 0.07 eV per atom and volumes by 1% on average. Its competing phases and elements may have used any of our builds. Put on one zero, their energies agreed within 0.13 meV per atom in nine of ten, but about one magnetic run in fifty ended in another state."}, "notes": ["A learned potential took the relaxation's first steps, and DFT finished it. No distortion of lower symmetry was looked for, except any that an order of spins or orbitals brings, so the crystal may be unstable against one.", "The values with spin–orbit coupling rest on a further run, with no atom moved and the spins started along c. All the others leave it out. In our tests on six compounds, our DFT code and VASP differed by 0.01 eV per atom on average in the coupling's effect on the formation energy.", "The hull is built from a list of measured and predicted phases of these elements, in the same method. Most of those were relaxed by a learned potential and then loosely by DFT, which in a few left the potential's cell as it was.", "In our tests the cohesive energies of 22 transition metals missed by 0.4 eV per atom on average, and a compound carries its elements' errors in proportion.", "The states at the Fermi level are averaged over about 0.1 eV.", "A label such as O1 counts that element's sites, in the structure's order.", "The formation energy is relative to bcc Ba, distorted bcc Eu (antiferromagnetic in r²SCAN), fcc Ir and O₂ molecules.", "r²SCAN can make the volume of a compound of divalent Eu 5% too small. It also binds trivalent Eu too weakly, by about 0.6 eV for each Eu atom beyond its usual error, in our test against measurement.", "The magnetic orders were compared without spin–orbit coupling, which is strong on Ir, and can change which is lowest.", "r²SCAN can give a metal moments that are too large, or that the real one lacks, and can choose the wrong order."], "caution": "Some of these results are doubtful; see the notes after them.", "values": {"formation_energy_eV_per_atom": -2.447, "energy_above_hull_meV_per_atom": 0, "cohesive_energy_eV_per_atom": 5.49, "band_gap_eV": 0.0, "states_at_fermi_level_per_eV_per_atom": 0.28, "unenhanced_sommerfeld_coefficient_mJ_per_K2_per_mol_of_atoms": 0.65, "density_g_per_cm3": 7.89, "volume_Å3_per_atom": 15.05, "magnetic_order": "ferrimagnetic", "kind_of_order_is_decided_in_this_method": true, "net_moment_μB_per_formula_unit": 4.0, "formation_energy_with_spin_orbit_eV_per_atom": -2.465, "band_gap_with_spin_orbit_eV": 0.0, "states_at_fermi_level_with_spin_orbit_per_eV_per_atom": 0.2, "dimensions_of_bonding": 3, "is_polar": false, "nearest_neighbours_Å": {"Ir–O": 1.95, "Eu–O": 2.27, "Ba–O": 2.88}, "neighbours": {"Ba": "12 O at 2.88 to 3.10 Å [BaO₁₂ cuboctahedron]", "Eu": "6 O at 2.27 Å [EuO₆ octahedron]", "Ir": "6 O (4 at 1.95 and 2 at 1.96 Å) [IrO₆ octahedron]", "O1": "1 Ir at 1.96 Å, 1 Eu at 2.27 Å and 4 Ba (1 at 2.88, 2 at 2.99 and 1 at 3.10 Å)", "O2": "1 Ir at 1.95 Å, 1 Eu at 2.27 Å and 4 Ba at 2.92 to 3.06 Å"}, "shortest_distances_of_other_pairs_Å": {"Ba–Eu": 3.65, "Ba–Ir": 3.65}, "lowest_mixture_of_other_formulas": [{"formula": "Ba3EuIr2O9", "space_group": "C2/c", "share_of_atoms": 0.562, "formation_energy_eV_per_atom": -2.24, "structure_is_by_analogy": true}, {"formula": "Ba11Ir4O24", "space_group": "I4_1/a", "share_of_atoms": 0.244, "formation_energy_eV_per_atom": -2.172, "structure_is_by_analogy": true}, {"formula": "BaEu2O4", "space_group": "Pnma", "share_of_atoms": 0.131, "formation_energy_eV_per_atom": -3.057, "structure_is_from": "the Materials Project"}, {"formula": "Eu2O3", "space_group": "Ia-3", "share_of_atoms": 0.062, "formation_energy_eV_per_atom": -3.137}], "energy_above_that_mixture_meV_per_atom": -60}, "structure": {"cell": {"a": 10.352, "b": 5.965, "c": 5.972, "beta": 125.3}, "sites": [["Ba", "4i", 0.2496, 0, 0.7493], ["Eu", "2a", 0, 0, 0], ["Ir", "2d", 0, 0.5, 0.5], ["O", "4i", 0.2685, 0, 0.2495], ["O", "8j", 0.0102, 0.2682, 0.2795]], "relaxed_in": "r²SCAN", "before_relaxation": {"source": "a guess, made by putting other elements into another crystal's structure, and relaxing or resizing it with learned potentials", "space_group": "C2/m", "cell": {"a": 10.354, "b": 5.973, "c": 5.988, "beta": 125.31}, "sites": [["Ba", "4i", 0.2497, 0, 0.7493], ["Eu", "2a", 0, 0, 0], ["Ir", "2d", 0, 0.5, 0.5], ["O", "4i", 0.2679, 0, 0.2442], ["O", "8j", 0.0117, 0.2674, 0.2796]]}}, "notes_on_the_results": {"notes": ["Through its 12 O, Ba shares faces with 6 Ba, 4 Eu and 4 Ir, and corners with 12 Ba. Through its 6 O, Eu shares faces with 8 Ba, and corners with 6 Ir. Through its 6 O, Ir shares faces with 8 Ba, and corners with 6 Eu.", "Another structure of this formula, one built by analogy with a form of Ba₂PrIrO₆, in space group Fm-3m, lies 3 meV per atom above the crystal, which counts as a tie, and has nearly the same volume.", "The relaxed crystal is itself among the listed phases, one built by analogy with a form of Ba₂LaIrO₆.", "Its Eu has a moment of about 6 μB, which marks it as trivalent, or nearly so. The real trivalent ion has no moment in its ground state, since its orbital moment, which is left out here, cancels its spin. r²SCAN also puts its one empty majority-spin 4f level at or just above the Fermi level, which closes any real gap or makes it far too narrow.", "It has no gap, as the valence and conduction bands overlap, by at least 0.28 eV. r²SCAN puts europium's filled 4f states too high, which often closes a gap, and then makes its magnetic order unreliable. In that functional the crystal's electrons nearly fill whole bands, so the real one may well be a semiconductor.", "With spin–orbit coupling it has no gap, as the valence and conduction bands, of both spins together, overlap by at least 0.17 eV. Without it there is none, as they overlap by at least 0.28 eV. The two overlaps come from different k-points, so a change in them needn't all be the coupling's."]}, "run_times": {"relaxation_and_ground_state": ["The learned potential PET-OMat, first guess at the structure, which DFT may not use (10 atoms): 13 s on 4 vCPUs (Intel Xeon).", "Our DFT code, r²SCAN single point, 4 runs (10 atoms, spin-polarised): from 20 s (5×5×5 k-mesh, light settings) to 57 s (128 k-points, light settings) on 4 vCPUs (Intel Xeon), summing to 2.9 min.", "Our DFT code, r²SCAN single point, 7 runs (20 atoms, 64 k-points, spin-polarised, light settings): 20 to 27 s each on 16 vCPUs (Intel Xeon), summing to 2.6 min.", "Our DFT code, r²SCAN relaxation, 3 runs (10 atoms, spin-polarised): from 54 s (280 k-points, 7 steps) to 73 s (576 k-points, 5 steps) on 16 vCPUs (Intel Xeon), summing to 3.3 min.", "Our DFT code, r²SCAN single point with band energies, 4 runs (10 atoms, 576 k-points, spin-polarised): from 27 s (bands at 15 k-points) to 51 s (bands at 400 k-points) on 16 vCPUs (Intel Xeon), summing to 2.7 min.", "Our DFT code, r²SCAN single point with density of states (10 atoms, 5×5×5 k-mesh, 10×10×10 k-mesh for the density of states, spin-polarised): 20 s on 16 vCPUs (Intel Xeon).", "Our DFT code, r²SCAN+SOC single point with density of states (10 atoms, 5×5×5 k-mesh, 10×10×10 k-mesh for the density of states): 42 s on 16 vCPUs (AMD EPYC).", "Our DFT code, r²SCAN+SOC single point with band energies (10 atoms, 5×5×5 k-mesh, bands at 18 k-points): 32 s on 16 vCPUs (Intel Xeon).", "Together these used 2.9 vCPU-hours."]}}